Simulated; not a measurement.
{"formula": "C16H38Cl2CuN6O8", "space_group": "P-1", "property": "orbital make-up of the electronic states", "method": {"name": "r²SCAN+rVV10, with Löwdin's projections of the states", "program": "our DFT code", "known_error": "In our tests on 61 crystals, our DFT code and VASP agreed within 0.05 eV on a centre and 1 point on a share nine times in ten, but another choice of orbitals often changes a share by 10 to 60% of itself, and typically moves a centre by 0.1 eV, or by 0.3 for an early metal's d and 0.7 for a metal's p."}, "notes": ["Our DFT code projects the states on free atoms' orbitals, made orthogonal by Löwdin's method, and our own script averages over energy, so counts and shares are approximate.", "A shell's centre is the mean energy of the middle 80% of its filled states, over all its element's atoms, and its marks are the means around their 10% and 90% points. Its count includes its share of the bonds, so a formally empty shell has one too.", "Energies are from the valence-band top, and states are counted down to −12 eV. A shell may have gaps between its marks, so its centre is a mean and needn't be a level. Weight in a distant band can pull a mark far out, and the centre too.", "The shares of the highest filled and the lowest empty state are means over any states that are degenerate with them. Those within 0.3 eV can differ, since a flatter band nearby can outweigh that state.", "The rest of the states lies in shells that aren't named, such as most elements' outer s, or in no orbital, as between the atoms. Most metals' empty p shells aren't projected on, so their neighbours' counts and shares take in part of that weight.", "The remaining notes are on the crystal's structure and ground state.", "Without a U, the gap in r²SCAN+rVV10 of a compound with moments on an open d shell can be several times too narrow.", "r²SCAN+rVV10 can choose the wrong magnetic order, or give one to a crystal that really has none."], "caution": "Some of these results are doubtful; see the notes after them.", "values": {"filled_shells": {"N 2p": {"electrons_per_atom": 3.5, "centre_eV": -5.54, "lower_mark_eV": -9.6, "upper_mark_eV": -1.1}, "H 1s": {"electrons_per_atom": 0.7, "centre_eV": -5.71, "lower_mark_eV": -10.2, "upper_mark_eV": -3.0}, "Cu 3d": {"electrons_per_atom": 9.4, "centre_eV": -2.55, "lower_mark_eV": -4.6, "upper_mark_eV": -1.3}, "C 2p": {"electrons_per_atom": 2.9, "centre_eV": -5.68, "lower_mark_eV": -9.1, "upper_mark_eV": -3.2}, "O 2p": {"electrons_per_atom": 4.6, "centre_eV": -4.56, "lower_mark_eV": -9.1, "upper_mark_eV": -2.3}, "Cl 3p": {"electrons_per_atom": 1.4, "centre_eV": -9.21, "lower_mark_eV": -9.6, "upper_mark_eV": -7.3}}, "shares_within_0.3_eV_of_the_valence_band_top_percent": {"N 2p": 50, "Cu 3d": 31, "H 1s": 8, "C 2p": 3, "the rest": 8}, "shares_within_0.3_eV_of_the_conduction_band_bottom_percent": {"Cu 3d": 52, "N 2p": 33, "H 1s": 5, "C 2p": 1, "the rest": 8}, "shares_of_the_highest_filled_state_percent": {"N 2p": 50, "Cu 3d": 30, "H 1s": 8, "C 2p": 3, "the rest": 8}, "shares_of_the_lowest_empty_state_percent": {"Cu 3d": 52, "N 2p": 33, "H 1s": 5, "C 2p": 1, "the rest": 8}, "other_spins_edge_below_the_valence_band_top_eV": 0.88, "other_spins_edge_above_the_conduction_band_bottom_eV": 3.03, "top_and_bottom_have_opposite_spins": true}, "structure": {"cell": {"a": 8.092, "b": 8.302, "c": 9.913, "alpha": 93.84, "beta": 95.6, "gamma": 117.04}, "sites": [["N", "2i", 0.0744, 0.1473, 0.8428], ["N", "2i", 0.226, 0.0278, 0.3045], ["N", "2i", 0.2718, 0.1297, 0.0784], ["H", "2i", 0.0112, 0.9392, 0.6849], ["H", "2i", 0.0235, 0.1426, 0.6285], ["H", "2i", 0.0426, 0.2515, 0.8632], ["H", "2i", 0.0896, 0.667, 0.3695], ["H", "2i", 0.1163, 0.3982, 0.4395], ["H", "2i", 0.2651, 0.8233, 0.1881], ["H", "2i", 0.259, 0.2769, 0.2524], ["H", "2i", 0.2628, 0.8317, 0.4961], ["H", "2i", 0.2653, 0.5418, 0.5857], ["H", "2i", 0.3168, 0.1252, 0.8142], ["H", "2i", 0.3361, 0.344, 0.7944], ["H", "2i", 0.3274, 0.0449, 0.0531], ["H", "2i", 0.3166, 0.3902, 0.0439], ["H", "2i", 0.3368, 0.5914, 0.2889], ["H", "2i", 0.3394, 0.4109, 0.4835], ["H", "2i", 0.4545, 0.9786, 0.3095], ["H", "2i", 0.4638, 0.2457, 0.261], ["H", "2i", 0.4933, 0.7352, 0.4325], ["H", "2i", 0.5101, 0.348, 0.0219], ["Cu", "1a", 0, 0, 0], ["C", "2i", 0.0263, 0.9515, 0.2951], ["C", "2i", 0.2399, 0.7601, 0.394], ["C", "2i", 0.2626, 0.4903, 0.4808], ["C", "2i", 0.2806, 0.2293, 0.8542], ["C", "2i", 0.3015, 0.8973, 0.2921], ["C", "2i", 0.3116, 0.1797, 0.2298], ["C", "2i", 0.3443, 0.6465, 0.3945], ["C", "2i", 0.3578, 0.2896, 0.0046], ["O", "2i", 0.0085, 0.708, 0.8984], ["O", "2i", 0.1617, 0.5327, 0.8421], ["O", "2i", 0.1883, 0.7736, 0.716], ["O", "2i", 0.3397, 0.8387, 0.9436], ["Cl", "2i", 0.174, 0.7124, 0.8493]], "relaxed_in": "r²SCAN+rVV10", "starting_structure": "a measured one from the Crystallography Open Database"}, "ground_state": {"method": "r²SCAN+rVV10", "program": "our DFT code", "energy_above_hull_meV_per_atom": 391, "magnetic_order": "ferromagnetic", "kind_of_order_is_decided_in_this_method": false}, "notes_on_the_results": {"notes": ["What a shell has below the lowest energy that is counted, as in the 2s bands of N, O and F, is left out, so its count can be short. That limit may run through a band here, so the marks and centres of H 1s may depend on it.", "The remaining notes are on the crystal's structure and ground state.", "The magnetic order is undecided, since the lowest states are too close to rank with confidence. The spins lie 8.1 Å or more apart and hardly couple, so they would be paramagnetic at all but the lowest temperatures."]}, "run_times": {"this_property": ["Our DFT code, r²SCAN+rVV10 single point with density of states (71 atoms, 48 k-points, 384-point k-mesh for the density of states, spin-polarised): 11 min on 16 vCPUs (Intel Xeon)."]}}